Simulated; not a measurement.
{"formula": "Au(HF2)F4", "space_group": "C2", "property": "Mössbauer parameters", "of": {"nucleus": "197Au"}, "method": {"name": "r²SCAN+rVV10", "program": "dft", "known_error": "Those of linear gold(I) were 11 to 38% too small, and those of square-planar gold(III) up to 1.9 mm/s off, most of all where the measured one is near zero."}, "notes": ["Spin–orbit coupling is left out, which can move the gradients at and beside Au. In our tests it moved some heavy elements' by next to nothing, and Bi's in Bi₂Se₃ by over half.", "The remaining notes are on the crystal's structure and ground state.", "In our tests on compounds of Rh, Ir, Pd, Pt or Au with oxygen or a halogen, the gap in r²SCAN+rVV10 was typically 30 to 50% narrower than HSE06's, which may itself be too wide."], "structure": {"cell": {"a": 4.875, "b": 8.382, "c": 4.59, "beta": 96.66}, "sites": [["Au", "2a", 0, 0, 0], ["H", "2b", 0, 0.8367, 0.5], ["F", "4c", 0.1216, 0.8353, 0.7311], ["F", "4c", 0.1269, 0.1582, 0.7616], ["F", "4c", 0.157, 0.4975, 0.7551]], "relaxed_in": "r²SCAN+rVV10", "starting_structure": "a guess, made by putting other elements into another crystal's structure, and relaxing or resizing it with learned potentials"}, "values": {"sites": {"Au": {"isomer_shift_mm_per_s": null, "quadrupole_splitting_mm_per_s": -2.37, "Vzz_1e21_V_per_m2": -22.2, "asymmetry": 0.16, "Vzz_axis": "towards a neighbouring F"}}}, "ground_state": {"method": "r²SCAN+rVV10", "program": "dft", "energy_above_hull_meV_per_atom": 0, "magnetic_order": "none"}, "notes_on_the_results": {"notes": ["The parameters are for atoms at rest. Velocities are for the γ ray of 77.3 keV. The splitting has the sign of eQVzz, for the ground level's tabulated quadrupole moment Q of +547 mb (Stone, IAEA, INDC(NDS)-0833, 2021).", "At Au the isomer shift comes out as +0.46 mm/s.", "By Löwdin's projections in the DFT code, Au's d orbitals hold 8.24 electrons, and dxy + dx²−y² − (dxz + dyz)/2 − dz² is −0.05, with z along the axis of Vzz. These counts move charge from anions to cations, so they compare only between sites with like neighbours, and to about 0.03 electron. A positive imbalance makes Vzz more positive, but uneven p orbitals, which aren't counted, often outweigh it.", "The isomer shift is against a source in Pt, from the density at the nucleus by a straight line that is fitted to the measured shifts of 12 sites. It misses those by nearly a fifth of their range, so the shift isn't given as a value.", "The remaining notes are on the crystal's structure and ground state.", "The crystal's relaxation began in space group P1 with 8 atoms in the primitive cell, and ended within 0.03 Å of the higher symmetry of space group C2."]}, "run_times": {"this_property": ["r²SCAN+rVV10 single point with electric field gradients (8 atoms, 448 k-points): 48 s on 4 vCPUs (Intel Xeon).", "r²SCAN+rVV10 single point (8 atoms, 448 k-points): 19 s on 16 vCPUs (Intel Xeon).", "Together these used 8.3 vCPU-minutes."]}}